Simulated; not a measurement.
{"formula": "LaCuO2", "space_group": "R-3m", "property": "point defect", "of": {"defect": "Zr on La's site"}, "method": {"name": "r²SCAN supercell at one k-point, searched from several starting structures in PBEsol, relaxed in VASP, given its energies by single points in our DFT code, corrected for its size, and set against HSE06's band edges", "program": "VASP 6.6.1 for the supercells' structures, with our DFT code for their energies, our DFT code for the band edges and the permittivity, and pydefect 0.10.1 for the correction", "known_error": "Twenty donors' levels were 0.15 eV from measured ones on average, but the seven deeper than 0.1 eV were 0.4 off and the worst 1.4; formation energies were 0.5 eV off for Schottky and Frenkel pairs, nearly all in halides, and a like calculation of neutral oxygen vacancies was 0.8 eV off. All those tests but the oxygen vacancies' had VASP's energies for the supercells, and not our DFT code's. The cells weren't relaxed again in our DFT code, which would usually change the energies only slightly."}, "notes": ["Charges from +1 to −1 were calculated, in a supercell of 48 atoms whose images lie 9.8 Å apart. There, at one mean-value k-point, away from Γ, VASP relaxed eight defect structures with PBEsol, and then, with r²SCAN, the best at each charge that the defect held. A relaxation stops, often at its first step in the second functional, once it is predicted to gain under 4 meV more in the first or 8 meV in the second, and that gain is counted. One that runs out of steps may have up to 50 meV left. The size correction (after Kumagai and Oba) uses a static permittivity of 8.3 to 14.2 by axis.", "Places off the site weren't searched at a charge of +1, and so small an ion may lie lower at one. Only the nearest neighbours are listed, so longer bonds may be left out. HSE06 often makes so wide a gap too narrow, by a few tenths of an eV or, in the widest, by over 2 eV, so levels may lie further from one edge or both than is given, and one just inside the true gap may be missed. The edges' error also passes into the formation energies of charged states, and of those with a shallow or localised carrier.", "The remaining notes are on the crystal's structure and ground state.", "r²SCAN binds monovalent Cu in oxides too weakly against divalent Cu and the metal, by about 0.1 eV for each Cu atom in our test against measurement. So it makes Cu₂O unstable against CuO and Cu, though the real one is stable.", "r²SCAN puts Cu's and Ag's filled d levels too high, so such a compound's gap is typically 0.8 to 1.5 eV too narrow, and can close."], "caution": "Some of these results are doubtful; see the notes after them.", "values": {"host_band_gap_eV": 3.87, "stable_charges": [1, -1], "transition_levels": [{"charges": "+1/-1", "above_valence_band_eV": 3.21, "below_conduction_band_eV": 0.65}], "formation_energy_with_fermi_level_at_valence_band_top_eV": {"+1": -0.17, "-1": 6.26}, "formation_energy_with_fermi_level_in_mid_gap_eV": 1.76, "growth_for_these_energies": {"favours_the_defect": "most", "chemical_potentials_from_elements_at_0_K_eV": {"Zr": -8.53, "La": -6.98}, "in_equilibrium_with": ["the phases into which the crystal would decompose, in its place", "elemental Cu", "solid CuO from the Materials Project", "solid La₂Zr₂O₇ from the Materials Project"]}}, "structure": {"cell": {"a": 3.853, "c": 16.889}, "sites": [["La", "3a", 0, 0, 0], ["Cu", "3b", 0, 0, 0.5], ["O", "6c", 0, 0, 0.3937]], "relaxed_in": "r²SCAN", "starting_structure": "a measured one from the Crystallography Open Database"}, "ground_state": {"method": "r²SCAN", "program": "our DFT code", "energy_above_hull_meV_per_atom": 19, "magnetic_order": "none"}, "notes_on_the_results": {"notes": ["Aligned by the mean electrostatic potential, HSE06's valence-band top lies 0.89 eV below r²SCAN's, and its conduction-band bottom 0.22 eV above r²SCAN's, whose gap is 2.75 eV with the supercell's settings. Unless it is said below, a deep level stays put while those edges move, so its depth changes by that edge's shift.", "The formation energies and levels are from single points in our DFT code with r²SCAN, at the same k-point, on the structures that VASP relaxed: the perfect cell's and the defect's at charges of +1, 0 and −1, and also as the trapped electron distorts it. The elements' energies are our DFT code's too, as the chemical potentials are. The structures, the spins, the orbitals that decide which states count and the relaxation that follows a capture are VASP's. So are r²SCAN's own gap and band edges above.", "The level (+1/−1) takes more than one electron at once (negative U), and there the charge 0 lies 0.18 eV higher with its electron self-trapped (and its self-interaction taken out).", "At a charge of +1, it has 6 O at 2.15 Å, where La had 6 O at 2.45 Å. At a charge of −1, it has 6 O at 2.13 to 2.32 Å, where La had 6 O at 2.45 Å, and lies 0.3 Å off the site, and 3 Cu atoms have moved 0.8 Å off their sites.", "These energies put the crystal 19 meV per atom above its competing phases of other formulas, which is within the functional's error, so it is taken as level with them, which narrows the chemical potentials' range or fixes them.", "The following capture's numbers are only for information, and aren't settled, since one of its two states is never stable. At a charge of 0 the defect can capture a hole from the valence-band top, which frees 3.40 eV. The atoms then move, by 8.1 amu^½ Å in mass-weighted distance, and give 1.54 eV to phonons, so the emission peaks at 1.86 eV. Of that relaxation, 0.23 eV is the correction for the cell's size, mostly for the ions' polarisation beyond it. The motion and its forces are only those within the cell. By the forces that set off that motion, the phonons' mean energy is 31 meV, and so the Huang–Rhys factor is 50. That makes the band 0.51 eV wide at half its height in the cold, and 0.70 eV at 300 K. The two states' parabolas cross 0.56 eV up, which is the classical barrier to capture without light. Any error in HSE06's gap passes into these energies. This capture is at the level (+1/0), 3.40 eV above the valence-band top and 0.47 eV below the conduction-band bottom. That isn't among the levels above, since the state at a charge of 0 misses being stable by 0.18 eV where it comes nearest. In that state the electron traps itself. It is shared by two Cu, which close from 4.15 to 2.77 Å and hold 24% of its orbital each.", "Where Zr has a partly filled d or f shell, its levels are less sure, since r²SCAN misplaces such a shell. Much of the conduction-band bottom lies on La, whose 4f levels r²SCAN misplaces, so the defect's levels are less sure than usual.", "With the Fermi level at the valence-band top, the formation energy is 3.22 eV at a charge of 0. By these runs that charge is never stable.", "O₂ is taken as no richer than at 1000 K and 1 bar, and all else is at 0 K. With the Fermi level less than 0.17 eV above the valence-band top its energy is below zero, so it would form until it had pushed the Fermi level back."]}, "run_times": {"this_property": ["Our DFT code, r²SCAN single point, 6 runs: from 6 s (4 atoms, 196 k-points) to 68 s (48 atoms, 1 k-point, spin-polarised) on 4 vCPUs, summing to 4.0 min.", "Our DFT code, HSE06 single point with band energies (4 atoms, 196 k-points, bands at 1 k-point): 17 s on 16 vCPUs (AMD EPYC).", "Our DFT code, r²SCAN single point with band energies, 2 runs (4 atoms, 256 k-points): 6 s (bands at 4 k-points) and 10 s (bands at 22 k-points) on 4 vCPUs.", "Our DFT code, r²SCAN DFPT Γ-point phonons, permittivity and Born charges with their ground state (4 atoms, 196 k-points, further k-points of its own for the field's response): 22 s on 4 vCPUs (AMD EPYC).", "pydefect, finite-size charge corrections, 14 runs: 2 to 3 s each on 4 vCPUs (AMD EPYC), summing to 33 s.", "Its runs, timed or not, include those on the perfect crystal, and any on an element, but not those behind its hull of competing phases."]}}